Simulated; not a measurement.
{"formula": "Y2Ni2Ga", "space_group": "C2/c", "property": "orbital make-up of the electronic states", "method": {"name": "r²SCAN, with Löwdin's projections of the states", "program": "our DFT code", "known_error": "In our tests on 61 crystals, our DFT code and VASP agreed within 0.05 eV on a centre and 1 point on a share nine times in ten, but another choice of orbitals often changes a share by 10 to 60% of itself, and typically moves a centre by 0.1 eV, or by 0.3 for an early metal's d and 0.7 for a metal's p."}, "notes": ["Our DFT code projects the states on free atoms' orbitals, made orthogonal by Löwdin's method, and our own script averages over energy, so counts and shares are approximate.", "A shell's centre is the mean energy of the middle 80% of its filled states, over all its element's atoms, and its marks are the means around their 10% and 90% points. Its count includes its share of the bonds, so a formally empty shell has one too.", "Energies are from the Fermi level, and states are counted down to −12 eV, or −17 for Y 4d, Ga 4s and Ga 4p. A shell may have gaps between its marks, so its centre is a mean and needn't be a level. Weight in a distant band can pull a mark far out, and the centre too.", "Densities of states are of both spins, and are converged to about 5%, except beside narrow peaks and in dips. Those at the Fermi level are averaged over about 0.1 eV, so beside a steep edge they take in its tail.", "The rest of the states lies in shells that aren't named, such as most elements' outer s, or in no orbital, as between the atoms. Most metals' empty p shells aren't projected on, so their neighbours' counts and shares take in part of that weight.", "The d shell of Y is wide enough to take in part of the neighbours' states, so its weight in the filled states and at the Fermi level can be too high."], "structure": {"cell": {"a": 9.239, "b": 5.346, "c": 7.67, "beta": 104.16}, "sites": [["Y", "8f", 0.1487, 0.1493, 0.1485], ["Ni", "8f", 0.1355, 0.3611, 0.5011], ["Ga", "4e", 0, 0.6459, 0.25]], "relaxed_in": "r²SCAN", "starting_structure": "a calculated one from the Alexandria database"}, "values": {"filled_shells": {"Y 4d": {"electrons_per_atom": 2.1, "centre_eV": -2.22, "lower_mark_eV": -5.1, "upper_mark_eV": -0.3}, "Ni 3d": {"electrons_per_atom": 8.9, "centre_eV": -2.01, "lower_mark_eV": -2.9, "upper_mark_eV": -1.1}, "Ga 4s": {"electrons_per_atom": 1.2, "centre_eV": -6.89, "lower_mark_eV": -8.0, "upper_mark_eV": -3.0}, "Ga 4p": {"electrons_per_atom": 2.6, "centre_eV": -2.56, "lower_mark_eV": -4.6, "upper_mark_eV": -0.5}}, "states_at_the_fermi_level_per_eV_per_atom": 0.72, "mean_states_per_eV_per_atom_in_ranges_from_the_fermi_level": {"−1.5 to 0 eV": 0.85, "−0.3 to 0 eV": 0.64, "0 to 0.3 eV": 0.67, "0 to 1.5 eV": 0.78}, "shares_at_the_fermi_level_percent": {"Y 4d": 42, "Ni 3d": 27, "Ga 4p": 18, "Ga 4s": 1, "the rest": 12}, "states_at_the_fermi_level_per_eV_per_atom_of_its_element": {"Y 4d": 0.76, "Ni 3d": 0.49, "Ga 4s": 0.03, "Ga 4p": 0.64}}, "ground_state": {"method": "r²SCAN", "program": "our DFT code", "energy_above_hull_meV_per_atom": 0, "magnetic_order": "none"}, "notes_on_the_results": {"notes": ["Within 1.5 eV of the Fermi level the density of states, per eV and atom and averaged over about 0.1 eV, is highest (1.81) at −1.35 eV. Within 1.5 eV of the Fermi level it is lowest (0.58) at −0.60 eV."]}, "run_times": {"this_property": ["Our DFT code, r²SCAN single point with density of states (10 atoms, 320 k-points, 1,764-point k-mesh for the density of states): 38 s on 16 vCPUs (AMD EPYC)."]}}